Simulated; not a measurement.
{"formula": "NbS2Cl2", "space_group": "C2/m", "property": "relaxed structure and ground state", "method": {"name": "r²SCAN+D4", "program": "dft", "in_general": "The crystal is relaxed with density functional theory in a plane-wave PAW code, using r²SCAN+D4, with spin. That is r²SCAN, a meta-GGA functional, with the D4 correction for dispersion forces. DFT starts from a learned potential's guess (PET-MAD or PET-OMat) where that lies near the starting structure, and from the starting structure too where the guess goes far. A few collinear magnetic orders are tried wherever a moment survives, and the relaxation keeps the starting symmetry unless such an order lowers it. All this is at 0 K, for perfectly ordered crystals, without zero-point energy, spin–orbit coupling or a Hubbard U. D4 adds an attraction between pairs of atoms, whose strength goes by their elements, their numbers of neighbours and their estimated charges, and a term for triples. For many elements the pairs' strength can change abruptly with the number of neighbours, which put steps of up to 40 meV per atom in the energies of their measured crystals as we scaled the cells. Such steps turned up with Be, Na, Mg, K, Ca, Cr, Mn, Fe, Co, Ni, Rb, Sr, Tc, Ru, Pd, In, Sn, Cs, Ba, Eu, Re, Os, Tl and Pb, though seldom with some of them. Smaller ones, of up to about 7 meV per atom, also turned up with some of the other elements, most often Mo and W."}, "structure": {"cell": {"a": 6.277, "b": 11.117, "c": 6.753, "beta": 110.88}, "sites": [["Nb", "4g", 0, 0.129, 0], ["S", "4i", 0.1505, 0, 0.3216], ["S", "4i", 0.3435, 0, 0.1398], ["Cl", "8j", 0.2231, 0.2074, 0.7721]], "relaxed_in": "r²SCAN+D4", "starting_structure": "a measured one from the Crystallography Open Database", "before_relaxation": {"space_group": "C2/m", "cell": {"a": 6.278, "b": 11.091, "c": 6.693, "beta": 111.06}, "sites": [["Nb", "4g", 0, 0.1295, 0], ["S", "4i", 0.1468, 0, 0.3242], ["S", "4i", 0.3441, 0, 0.1477], ["Cl", "8j", 0.2214, 0.2077, 0.7653]]}}, "values": {"volume_Å3_per_atom": 22.02, "density_g_per_cm3": 3.44, "formation_energy_eV_per_atom": -1.277, "band_gap_eV": 1.67, "least_direct_gap_eV": 1.67, "magnetic_order": "none"}, "measured": ["Measured at an unlisted temperature: a = 6.278 Å, b = 11.091 Å, c = 6.693 Å and β = 111.06° (Rijnsdorp et al., Journal of Solid State Chemistry 30, 365, 1979; COD 1522781). The relaxed volume is 1.2% larger. In the measured cell, the relaxed fractional coordinates put every atom within 0.06 Å of its measured place."], "notes_on_the_results": {"notes": ["Relaxed NbS₂Cl₂: space group C2/m, 10 atoms in the primitive cell, 22.02 Å³ per atom, 3.44 g/cm³", "Neighbours: Nb has 4 S (2 at 2.48 and 2 at 2.49 Å), 4 Cl (2 at 2.57 and 2 at 2.61 Å) and 1 Nb at 2.87 Å. S1 has 1 S at 2.01 Å and 2 Nb at 2.49 Å. S2 has 1 S at 2.01 Å and 2 Nb at 2.48 Å. Cl has 2 Nb at 2.57 and 2.61 Å (106° apart).", "The strongest bonds, judged by their lengths, form layers, and the shortest contact between those is S–S at 3.55 Å.", "Formation energy: −1.277 eV per atom, from bcc Nb (space group Im-3m), orthorhombic S₈ (space group Fddd) and Cl₂ molecules.", "Magnetism: no moments survive from a start with parallel spins.", "Band gap (r²SCAN+D4): 1.67 eV, direct, at the zone-boundary point k = (0, 1, 0.5). Here k is in the reciprocal axes of the conventional cell."]}, "run_times": {"this_calculation": ["r²SCAN+D4 single point (10 atoms, 45 k-points, spin-polarised): 10 s on 4 vCPUs (AMD EPYC).", "r²SCAN+D4 relaxation (10 atoms, 45 k-points, 8 steps): 15 s on 4 vCPUs (AMD EPYC).", "r²SCAN+D4 relaxation (10 atoms, 180 k-points, 2 steps): 8 s on 16 vCPUs (AMD EPYC).", "r²SCAN+D4 single point with band energies (10 atoms, 45 k-points, bands at 97 k-points): 5 s on 16 vCPUs (AMD EPYC).", "r²SCAN+D4 single point with band energies, 2 runs (10 atoms, 45 k-points): 14 s (bands at 28 k-points) and 15 s (bands at 26 k-points) on 4 vCPUs (AMD EPYC).", "Together these used 7.1 vCPU-minutes."]}}